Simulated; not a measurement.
{"film": "amorphous SnO₂", "defect": "one added H", "series": "Added H atoms in amorphous SnO₂, from site to site", "method": "Plane-wave PAW DFT in our DFT code, at the one k-point (¼, ¼, ¼) and at the film's own fixed lattice. r²SCAN found the structures, with the middle of a smooth cutoff at 330 eV in the searches and then at 540 eV. HSE06, DD-PBE0 and HISS are single points at those structures, at 510 eV. DD-PBE0 has 1/ε∞ = 0.259 of exact exchange, by the film's calculated ε∞, and HISS is a double range-separated hybrid. An even number of electrons was relaxed without spin, and then tested for a lower magnetic state in r²SCAN, but in the hybrids only at saddles with a narrow gap. \"HSE06, relaxed\" is no single point, but has each structure converged again in HSE06. At each charge DFT relaxed starting structures about the site, and for a full shell that stayed there a learned potential proposed more. The lowest form at the site was taken, which needn't be the lowest in the cell. Where hops were searched, it then settled, step by step, into any lower minimum that it reaches with its electrons kept, either over less than 0.2 eV or, if that minimum is no hop away, by a way no higher than its lowest hop. Values are for the settled form unless they say otherwise. H was searched throughout one sphere, of radius 3.5 Å about an O, so its forms lie at different places. At +1 it's a hydroxyl. At −1 it was searched as H⁻ on metal, and separately as a hydroxyl beside two electrons that metals trap within 4.2 Å of the H, and a level takes the lower of those in each method unless it says otherwise. That second search mostly began by drawing two metals together as the O between them made way, or by making room for a lone pair on any Sn, Sb or Ge. It had no learned potential, hops or settling, so how fast its form arises is unknown, and charge 0 wasn't started from it. A hop moves an O or H by over 1.5 Å to another site, or changes what an H is bonded to. It keeps any trapped electrons at every minimum and saddle on its way, and in r²SCAN has a barrier back of at least 0.15 eV. Its barrier is r²SCAN's highest saddle over the start, with no zero-point energy or correction for images. Where it has several, those within 0.1 eV of that one were tested too, and some lower ones, as where its prefactor is large. Its rate adds the waiting time over any of them that lengthens the wait by a quarter or more in some method. An untested one may still be the slowest. A rate is along that one way, and counts no time in any minimum but the start. A hop's end may fall further. A single hop may be undone, so these aren't the activation energies of diffusion. Climbing-image nudged elastic bands (NEBs) ran towards the likeliest neighbouring minima. A saddle was sought at each hump, and any that converged was relaxed down both sides, until saddles, or NEBs with no hump, joined the two ends, or a few rounds had run. The lowest hops found are given, with each sort of end in turn. Rates are from harmonic transition-state theory with quantum modes and no thermal expansion, times Skodje and Truhlar's tunnelling factor for a parabolic barrier. A prefactor is one saddle's rate divided by exp(−barrier/kT), so it includes the zero-point energy, which the barrier leaves out. Every method's rate has r²SCAN's prefactor, in which any other mode within 15 cm⁻¹ of zero counts as 15. The modes are the whole cell's, at the lower cutoff. Structures and charges are r²SCAN's. A metal counts as bonded to O and to H within 2.6 and 2.35 Å for Sn. A bond to O is broken or made if it passes that by 0.15 Å on both sides. Coordinates are in Å from the O, the vacant site, the H or the middle of two H.", "film's_making": "The film is modelled by 6 cubic and periodic cells of 156 atoms, with no surface and no hydrogen of their own. They're fully oxidised (Sn at +4), so no cation dopes them, and they have no carriers. A learned potential cooled each from a melt, at 30 K/ps from 1,900 to 700 K, at no pressure. r²SCAN relaxed the cells to zero pressure, though a cube keeps a shear stress, mostly of 1 to 2 GPa, and aged them: it put a vacancy (neutral, and +2) or a proton at each O, or a hydride beside each metal atom, relaxed, undid that and relaxed again, and kept forms that were over 0.04 eV lower with no O–O or metal–metal bond. A wider search can still find lower ones. A sputtered or ALD film isn't made so, and its structure may differ.", "known_errors": "A random sample of defects was repeated, across some tens of amorphous oxides of In or Sn with various other cations. At the same structures, 55 r²SCAN barriers differed in VASP by 0.04 eV (root mean square; 5% of their mean). Against the RPA at the same structures, 227 barriers differed by 14% of their mean in r²SCAN, 8% in HSE06, 7% in DD-PBE0 and 18% in HISS (root mean squares). On average r²SCAN's were 7% lower, and HISS's 7% higher. The following tests are of the same methods in amorphous In–Ga–Zn oxides, and not in this film. At 34 sites r²SCAN's search was repeated with twice the effort and another seed. Of their 50 lowest barriers, 37 stayed within 0.05 eV. The rest moved by a median of 24%, and three several-fold, mostly as the defect began in another form. At the full cutoff and with opposite finite differences, 12 hops' r²SCAN prefactors moved by 0.08 of a decade (root mean square; 20%), but the harmonic approximation itself wasn't tested. Converged again in cells eight times as large, in r²SCAN at the lower cutoff, 61 barriers moved by 0.10 eV (root mean square; 12% of their mean), and most where the defect rearranges the film widely. Nine more had saddles whose filled level lay over r²SCAN's conduction edge or within 0.3 eV of it, and at least four of those ionised. Even with their electrons kept at the defect, the nine fell by 25% on average (17% in HSE06 at those structures), and two by over 75%. ", "lab_check": "Nothing that this method gives for defects in this film has been checked against measurements. Against six measured amorphous oxides with Sn or Mg, HSE06's gaps were on average 31% too narrow, and HISS's and DD-PBE0's 12 and 15% off (root mean squares). What follows is of the same method in oxides of In, Ga and Zn alone. We found no measurement of single hops in a film, or of H⁻'s, so only H⁺'s long-range diffusion was tested. For H⁺ in crystalline In₂O₃, HSE06's diffusivity at 450 °C was 6 times the measured one, within our bar of 30 times, but its activation energy was 44% (0.21 eV) too high, which misses our bar of 25%. In amorphous InGaZnO₄, HSE06's diffusivity (a geometric mean of eight cells) was off from four measured ones by a factor of 12 (from the logarithms' root mean square), within the bar of 30, being about 12 times too low at 100 °C and 19 times too high at 400. Its activation energy was 54% (0.44 eV) over the slope through those four, which misses the bar of 25%, and the other methods' were 46 to 68% over. The search was widened after the first comparison, in which HSE06 had a factor of 14 and 61%. The four are from one study, by way of a later paper's figure, of films rich in H whose ratio we took to be 1:1:1, and don't lie on one line: deuterium's slope up to 200 °C is 0.89 eV, and H's from 300 °C is 1.29. In crystalline ZnO, where we set no bar as measured slopes disagree, HSE06's diffusivity at 300 °C was about 85 times two measured ones, which traps may lower. Models of films' anneals and transistors' drift that were built on like calculations have missed their tests against measurements.", "cell": {"atoms": "Sn52 O104", "side_Å": 12.68, "film's_density_g/cm³": 6.41}, "site": "cell 1, site 63, an O that was chosen at random, apart from its cell's others", "charges": [{"charge": "+1", "start": {"hydrogen_is": "a hydroxyl", "hydrogen": [{"nearest_O_Å": 0.978, "next_O_Å": 2.12, "between_those_O_Å": 3.05, "nearest_O's_metals": "Sn at 2.04 Å (6 O), Sn at 2.17 Å (6 O)", "Bader_charge_e": 0.61}]}, "search": "16 relaxations at neighbouring places, 25 NEBs and 26 saddles", "hops": [{"hop": "the proton moves to another O", "saddles_on_the_way": 1, "H_moves_Å": [2.67], "film's_change": {"furthest_move": "O by 0.62 Å", "move_over_0.5_Å": "1 O", "bonds_broken": "1 Sn–O", "bonds_made": "1 Sn–O"}, "saddle": {"its_unstable_mode_moves_most": "H", "hydrogen": [{"nearest_O_Å": 1.184, "next_O_Å": 1.25, "between_those_O_Å": 2.3, "nearest_O's_metals": "Sn at 1.97 Å (6 O), Sn at 2.08 Å (6 O)", "Bader_charge_e": 0.62}], "atoms_within_3.5_Å_of_the_moving_H_xyz": "H 0.00 0.00 0.00; O -0.22 0.15 1.15; O -0.40 -0.58 -1.02; Sn -1.66 -1.24 0.58; Sn -0.37 0.78 -2.42; O 0.30 2.37 -1.05; O 2.57 0.75 0.40; Sn 1.29 0.71 2.28; O 1.71 0.66 -2.42; O -3.07 0.11 0.17; O 1.30 2.58 1.46; O -0.90 -3.14 0.38; Sn 2.35 2.09 -1.08; O -1.96 2.72 0.91", "imaginary_wavenumber_cm⁻¹": 846}, "end": {"hydrogen_is": "a hydroxyl", "hydrogen": [{"nearest_O_Å": 0.97, "next_O_Å": 2.34, "between_those_O_Å": 2.76, "nearest_O's_metals": "Sn at 2.04 Å (6 O), Sn at 2.21 Å (6 O)", "Bader_charge_e": 0.59}]}, "end_over_the_start_eV": {"r²SCAN": -0.13, "HSE06": -0.07, "DD-PBE0": -0.07, "HISS": 0.01, "HSE06, relaxed": -0.07}, "barrier_eV": {"r²SCAN": 0.3, "HSE06": 0.27, "DD-PBE0": 0.28, "HISS": 0.3, "HSE06, relaxed": 0.26}, "barrier's_range_across_methods": {"eV": 0.04, "percent_of_their_mean": 15}, "zero-point_change_eV": -0.11, "rates": {"100 °C": {"prefactor_THz": 550.0, "log10_of_the_rate_per_second": {"r²SCAN": 10.6, "HSE06": 11.1, "DD-PBE0": 11.0, "HISS": 10.6, "HSE06, relaxed": 11.2}, "range_in_decades": 0.6, "H's_rate_over_D's": 4.4}, "250 °C": {"prefactor_THz": 180.0, "log10_of_the_rate_per_second": {"r²SCAN": 11.3, "HSE06": 11.6, "DD-PBE0": 11.6, "HISS": 11.3, "HSE06, relaxed": 11.7}, "range_in_decades": 0.4, "H's_rate_over_D's": 2.9}, "400 °C": {"prefactor_THz": 98.0, "log10_of_the_rate_per_second": {"r²SCAN": 11.7, "HSE06": 12.0, "DD-PBE0": 11.9, "HISS": 11.7, "HSE06, relaxed": 12.0}, "range_in_decades": 0.3, "H's_rate_over_D's": 2.3}}}, {"hop": "the proton moves to another O", "saddles_on_the_way": 2, "at_the_highest": "H turns on its O", "H_moves_Å": [3.05], "film's_change": {"furthest_move": "O by 0.66 Å", "move_over_0.5_Å": "2 O", "bonds_broken": "2 Sn–O", "bonds_made": "2 Sn–O"}, "saddle": {"its_unstable_mode_moves_most": "H", "hydrogen": [{"nearest_O_Å": 0.967, "next_O_Å": 2.21, "between_those_O_Å": 3.04, "nearest_O's_metals": "Sn at 2.05 Å (6 O), Sn at 2.11 Å (6 O)", "Bader_charge_e": 0.59}], "atoms_within_3.5_Å_of_the_moving_H_xyz": "H 0.00 0.00 0.00; O 0.73 -0.41 -0.48; O -1.42 -0.30 1.67; O -0.91 2.09 -0.71; Sn -0.38 -1.90 -1.49; Sn 2.42 0.12 0.54; O -1.87 -0.56 -1.61; Sn -1.55 1.66 1.26; O 0.42 2.05 1.55; O 1.53 -0.92 2.18; O -0.35 -2.65 0.96; O 2.33 1.95 -0.39; Sn -0.44 -1.69 2.73; Sn 0.77 3.20 -0.39; O 0.70 -1.50 -3.07", "imaginary_wavenumber_cm⁻¹": 464}, "end": {"hydrogen_is": "a hydroxyl", "hydrogen": [{"nearest_O_Å": 1.023, "next_O_Å": 1.54, "between_those_O_Å": 2.55, "nearest_O's_metals": "Sn at 2.04 Å (6 O), Sn at 2.05 Å (6 O)", "Bader_charge_e": 0.62}]}, "end_over_the_start_eV": {"r²SCAN": 0.18, "HSE06": 0.1, "DD-PBE0": 0.1, "HISS": 0.11, "HSE06, relaxed": 0.1}, "barrier_eV": {"r²SCAN": 0.44, "HSE06": 0.46, "DD-PBE0": 0.47, "HISS": 0.57, "HSE06, relaxed": 0.45}, "barrier's_range_across_methods": {"eV": 0.13, "percent_of_their_mean": 27}, "zero-point_change_eV": -0.02, "rates": {"100 °C": {"prefactor_THz": 12.0, "log10_of_the_rate_per_second": {"r²SCAN": 7.1, "HSE06": 6.8, "DD-PBE0": 6.7, "HISS": 5.4, "HSE06, relaxed": 7.0}, "range_in_decades": 1.8, "H's_rate_over_D's": 1.5}, "250 °C": {"prefactor_THz": 11.0, "log10_of_the_rate_per_second": {"r²SCAN": 8.8, "HSE06": 8.6, "DD-PBE0": 8.5, "HISS": 7.5, "HSE06, relaxed": 8.7}, "range_in_decades": 1.3, "H's_rate_over_D's": 1.4}, "400 °C": {"prefactor_THz": 11.0, "log10_of_the_rate_per_second": {"r²SCAN": 9.7, "HSE06": 9.6, "DD-PBE0": 9.5, "HISS": 8.7, "HSE06, relaxed": 9.7}, "range_in_decades": 1.0, "H's_rate_over_D's": 1.4}}}, {"hop": "the proton moves to another O", "saddles_on_the_way": 1, "H_moves_Å": [1.67], "film's_change": {"furthest_move": "O by 0.66 Å", "move_over_0.5_Å": "1 O", "bonds_broken": "1 Sn–O", "bonds_made": "2 Sn–O"}, "saddle": {"its_unstable_mode_moves_most": "H", "hydrogen": [{"nearest_O_Å": 1.128, "next_O_Å": 1.38, "between_those_O_Å": 2.46, "nearest_O's_metals": "Sn at 2.13 Å (6 O), Sn at 2.18 Å (6 O), Sn at 2.26 Å (5 O)", "Bader_charge_e": 0.64}], "atoms_within_3.5_Å_of_the_moving_H_xyz": "H 0.00 0.00 0.00; O -0.55 0.98 0.11; O 0.72 -1.11 0.39; O -1.76 -1.47 -0.75; Sn -1.28 0.61 2.13; O 1.50 0.78 -1.93; Sn 1.05 2.32 0.52; O 0.64 1.17 2.42; O 2.55 1.00 0.44; Sn -0.21 -2.75 -0.47; Sn 2.47 -0.87 1.31; Sn -2.44 1.95 -0.67; O -1.28 -1.29 2.66; O -1.85 1.28 -2.38; O 0.85 -2.41 -2.12; O -3.15 -0.21 1.42; Sn 0.91 -0.84 -3.24", "imaginary_wavenumber_cm⁻¹": 656}, "end": {"hydrogen_is": "a hydroxyl", "hydrogen": [{"nearest_O_Å": 0.99, "next_O_Å": 1.98, "between_those_O_Å": 2.76, "nearest_O's_metals": "Sn at 2.17 Å (6 O), Sn at 2.21 Å (6 O), Sn at 2.23 Å (5 O)", "Bader_charge_e": 0.66}]}, "end_over_the_start_eV": {"r²SCAN": 0.41, "HSE06": 0.51, "DD-PBE0": 0.51, "HISS": 0.64, "HSE06, relaxed": 0.49}, "barrier_eV": {"r²SCAN": 0.56, "HSE06": 0.67, "DD-PBE0": 0.69, "HISS": 0.86, "HSE06, relaxed": 0.67}, "barrier's_range_across_methods": {"eV": 0.3, "percent_of_their_mean": 43}, "zero-point_change_eV": -0.14, "rates": {"100 °C": {"prefactor_THz": 320.0, "log10_of_the_rate_per_second": {"r²SCAN": 6.9, "HSE06": 5.4, "DD-PBE0": 5.2, "HISS": 2.9, "HSE06, relaxed": 5.4}, "range_in_decades": 4.0, "H's_rate_over_D's": 2.9}, "250 °C": {"prefactor_THz": 110.0, "log10_of_the_rate_per_second": {"r²SCAN": 8.6, "HSE06": 7.6, "DD-PBE0": 7.4, "HISS": 5.7, "HSE06, relaxed": 7.6}, "range_in_decades": 2.9, "H's_rate_over_D's": 2.3}, "400 °C": {"prefactor_THz": 63.0, "log10_of_the_rate_per_second": {"r²SCAN": 9.6, "HSE06": 8.8, "DD-PBE0": 8.7, "HISS": 7.4, "HSE06, relaxed": 8.8}, "range_in_decades": 2.2, "H's_rate_over_D's": 2.0}}}]}], "note_on_the_runs": "A run of rough relaxations has up to four, with the time of all and the steps of the longest.", "run_times": ["rough r²SCAN relaxations of a search, in our DFT code, 4 runs (157 atoms): 389 to 1,096 s each on 4 vCPUs (AMD EPYC, Intel Xeon).", "rough r²SCAN bands, with their saddles and descents, in our DFT code, 25 runs (157 atoms): 133 to 4,611 s each on 4 vCPUs (AMD EPYC, Intel Xeon).", "r²SCAN saddle search and single point, in our DFT code, 3 runs (157 atoms): 393 to 668 s each on 8 vCPUs (Intel Xeon).", "single points in HSE06, DD-PBE0, HISS, with the search for lower states, in our DFT code, 6 runs (157 atoms): 37 to 51 s each on one H100.", "HSE06 saddle search and single point, in our DFT code, 3 runs (157 atoms): 28 to 40 s each on one H100.", "r²SCAN relaxation and single point, in our DFT code, 3 runs (157 atoms): 528 to 578 s each on 8 vCPUs (Intel Xeon).", "HSE06 relaxation and single point, in our DFT code, 3 runs (157 atoms): 22 to 26 s each on one H100.", "the whole cell's rough r²SCAN force constants, by finite differences, in our DFT code, 4 runs (157 atoms): 158 to 170 s each on one H100."]}